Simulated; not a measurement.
{"formula": "BiSeI", "space_group": "Pnma", "property": "an insulator's gap by self-consistent GW, with excitons in the screening", "method": {"name": "QSGW with the vertex, starting from the crystal as relaxed in r²SCAN+rVV10", "program": "VASP 6.6.1; our DFT code", "as_run": ["QSGW with the vertex, by VASP on top of our DFT code's G₀W₀, on the structure that r²SCAN+rVV10 relaxed in our DFT code, without spin–orbit coupling or phonons. Starting from HSE06, the levels and orbitals are iterated in both G and the screening, first plainly and then with the attraction between electrons and holes in the screening."], "by_quantity": ["band gap, least direct gap: QSGW with the vertex"], "in_general": "Quasiparticle self-consistent GW, with a vertex that adds the attraction between electrons and holes to its screening, and so removes most of plain QSGW's excess. A like method missed measured gaps by 0.3 eV on average over 101 crystals (Großmann and colleagues, 2025). Spin–orbit coupling and phonons, which both narrow gaps, are left out. Our DFT code calculates the first step and VASP the further cycles. Our own scripts extrapolate the first step in plane waves and k-points, add the cycles' change, corrected for their coarse mesh, and interpolate onto denser bands."}, "notes": ["QSGW with the vertex, by VASP on top of our DFT code's G₀W₀, on the structure that r²SCAN+rVV10 relaxed in our DFT code, without spin–orbit coupling or phonons. Starting from HSE06, the levels and orbitals are iterated in both G and the screening, first plainly and then with the attraction between electrons and holes in the screening.", "The attraction between electrons and holes makes the electrons screen more strongly, and that is what narrows the gap."], "caution": "Some of these results are doubtful; see the notes after them.", "structure": {"cell": {"a": 8.795, "b": 4.226, "c": 10.663}, "sites": [["Bi", "4c", 0.1256, 0.25, 0.1285], ["Se", "4c", 0.3313, 0.25, 0.4511], ["I", "4c", 0.0152, 0.25, 0.6735]], "relaxed_in": "r²SCAN+rVV10", "starting_structure": "a measured one from the Crystallography Open Database"}, "values": {"band_gap_by_QSGW_with_the_vertex_in_eV": 2.43, "least_direct_gap_by_QSGW_with_the_vertex_in_eV": 2.46}, "notes_on_the_results": {"notes": ["Band gap by QSGW with the vertex: 2.43 eV, indirect, from a point near k = (0.01, 0, 0.42) to a point near k = (0.3, 0.01, 0.38). At their nearest, the two edges' k-points lie 0.21 Å⁻¹ apart. The least direct gap is 2.46 eV, at a point near k = (0.28, 0, 0.36). Other k-points, in another valley or along a flat band, lie so near an edge in energy that whether the gap is direct is too close to tell. Taken at face value, the valence band is 0.02 eV lower at a point near k = (0.33, 0, 0.22) than at a point near k = (0.01, 0, 0.42). Here k is in the reciprocal axes of the conventional cell.", "Between the two edge states HSE06 gives a gap of 2.16 eV, one step of GW from it gives 2.45, QSGW gives 2.61 and QSGW with the vertex gives 2.43.", "Spin–orbit coupling narrows r²SCAN's gap by 0.73 eV, which isn't included."], "on_the_method": {"caveats": ["The vertex's step is from 4 k-points, with 36 filled bands and 69 empty ones. The numerical error is about ±0.17 eV, its largest part from interpolating between the mesh's k-points."], "uncertainty_of_the_calculation": {"band gap": "0.17 eV"}}}, "run_times": {"this_calculation": ["Our DFT code, G₀W₀@HSE06 quasiparticle energies with their ground state (12 atoms, 6 k-points, 996 bands, 100 eV screening cutoff): 2.2 min on 4 vCPUs (AMD EPYC).", "Our DFT code, G₀W₀@HSE06 quasiparticle energies with their ground state (12 atoms, 20 k-points, 996 bands, 100 eV screening cutoff): 92 s on 16 vCPUs (AMD EPYC).", "Our DFT code, G₀W₀@r²SCAN quasiparticle energies with their ground state, 3 runs (12 atoms, 2 k-points): from 19 s (996 bands, 100 eV screening cutoff) to 95 s (2,019 bands, 165 eV screening cutoff) on 4 vCPUs (AMD EPYC), summing to 2.5 min.", "Our DFT code, G₀W₀@r²SCAN quasiparticle energies with their ground state (12 atoms, 2 k-points, 3,885 bands, 260 eV screening cutoff): 84 s on 16 vCPUs (AMD EPYC).", "Our DFT code, r²SCAN+rVV10 single point with band energies, 2 runs (12 atoms, 36 k-points): 13 s (bands at 2 k-points) and 18 s (bands at 10 k-points) on 4 vCPUs (AMD EPYC).", "Our DFT code, r²SCAN single point, 2 runs (12 atoms): 11 s (36 k-points) and 19 s (108 k-points) on 4 vCPUs (AMD EPYC).", "Our DFT code, r²SCAN single point with band energies (12 atoms, 36 k-points, bands at 67 k-points): 10 s on 16 vCPUs (Intel Xeon).", "Our DFT code, r²SCAN single point with band energies, 5 runs (12 atoms, 36 k-points): from 21 s (bands at 10 k-points) to 37 s (bands at 24 k-points) on 4 vCPUs (AMD EPYC), summing to 2.3 min.", "Our DFT code, r²SCAN+SOC single point with band energies (12 atoms, 36 k-points, with a search for the band edges over many further k-points): 38 s on 16 vCPUs (AMD EPYC)."]}}